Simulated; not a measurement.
{"formula": "MgCd7Te8", "space_group": "F-43m", "property": "phonon spectrum", "method": {"name": "harmonic phonons by finite displacements in r²SCAN+rVV10", "program": "The DFT code for the forces and phonopy 4.13 for the interpolation, with our own scripts for the force constants and sums", "known_error": "In our tests of r²SCAN on insulators without moments, the highest optical frequency at Γ, without any longitudinal shift, was typically 1.3% from the measured one (91 crystals) and the entropy at 298 K 1.2% (62), with nine in ten within about 6 and 4%, but one soft polar mode was 30% too low."}, "notes": ["The force constants are from frozen waves at 3 distinct wavevectors, on a superlattice that is at least 18 Å across.", "The LO–TO splitting is from Born charges and ε∞ found by perturbation theory with r²SCAN.", "The optical frequencies at Γ are without the shift of the longitudinal modes.", "The sums over the modes are given whether or not the crystal survives to each temperature, and leave out anharmonicity and thermal expansion.", "An instability between the calculated wavevectors could be missed, as could a weak one to a uniform strain.", "The Debye temperature is that of a Debye spectrum with the same mean frequency, and can lie far from the usual one, which rests on the sound waves.", "The dispersion's lines are in the reciprocal axes of the conventional cell, and run from Γ up to the wave that doubles the primitive cell. A point with * is interpolated, which is least sure for the lowest branches, and can make a real mode imaginary. At ζ = 0 the longitudinal modes have their shift for that direction.", "The values leave out spin–orbit coupling.", "The remaining notes are on the crystal's structure and ground state.", "The gap in r²SCAN+rVV10 is typically 20 to 30% too narrow, by our tests.", "With spin–orbit coupling a gap in r²SCAN+rVV10 is usually too narrow, so it needn't be nearer the real one than the gap without."], "caution": "The crystal's structure or ground state is in some doubt; see the notes after the results.", "values": {"has_imaginary_modes": false, "highest_frequency_cm-1": 258, "optical_frequencies_at_gamma_cm-1": [27, 27, 27, 27, 27, 28, 28, 28, 33, 33, 33, 39, 39, 39, 106, 111, 111, 111, 128, 130, 130, 133, 133, 133, 141, 141, 141, 143, 143, 144, 144, 144, 145, 146, 146, 146, 148, 148, 148, 148, 148, 148, 251, 251, 251], "highest_longitudinal_frequency_at_gamma_cm-1": 256, "frequencies_at_zone_boundary_cm-1": {"L": [23, 23, 24, 24, 33, 33, 33, 33, 38, 38, 46, 46, 46, 49, 49, 57, 70, 78, 103, 104, 104, 107, 110, 110, 138, 139, 139, 141, 141, 141, 142, 142, 144, 144, 145, 146, 146, 146, 152, 152, 153, 153, 153, 157, 159, 247, 247, 256], "X": [31, 32, 32, 32, 32, 32, 36, 36, 43, 44, 48, 48, 48, 54, 54, 57, 73, 80, 91, 96, 96, 99, 121, 122, 124, 124, 141, 141, 142, 142, 142, 143, 143, 143, 144, 144, 148, 148, 154, 155, 155, 155, 155, 157, 159, 245, 245, 258]}, "dispersion_cm-1": {"(ζ, 0, 0)": {"ζ = 0": [0, 0, 0, 27, 27, 27, 27, 27, 28, 28, 28, 33, 33, 33, 39, 39, 39, 106, 111, 111, 111, 128, 130, 130, 133, 133, 133, 141, 141, 143, 143, 144, 144, 144, 145, 146, 146, 146, 148, 148, 148, 148, 148, 148, 163, 251, 251, 256], "ζ = 1/2*": [19, 19, 29, 30, 31, 31, 36, 36, 37, 38, 38, 39, 39, 40, 46, 46, 48, 99, 102, 103, 103, 110, 125, 126, 129, 129, 141, 141, 142, 143, 143, 143, 143, 144, 146, 146, 148, 148, 149, 150, 151, 151, 152, 152, 162, 248, 248, 257], "ζ = 1": [31, 32, 32, 32, 32, 32, 36, 36, 43, 44, 48, 48, 48, 54, 54, 57, 73, 80, 91, 96, 96, 99, 121, 122, 124, 124, 141, 141, 142, 142, 142, 143, 143, 143, 144, 144, 148, 148, 154, 155, 155, 155, 155, 157, 159, 245, 245, 258]}, "(ζ, ζ, 0)": {"ζ = 0": [0, 0, 0, 27, 27, 27, 27, 27, 28, 28, 28, 33, 33, 33, 39, 39, 39, 106, 111, 111, 111, 128, 130, 130, 133, 133, 133, 141, 141, 143, 143, 144, 144, 144, 145, 146, 146, 146, 148, 148, 148, 148, 148, 148, 163, 251, 251, 256], "ζ = 1/2*": [18, 30, 31, 32, 34, 36, 37, 37, 38, 39, 41, 42, 46, 47, 48, 53, 58, 88, 92, 104, 106, 107, 111, 120, 131, 137, 138, 141, 141, 143, 143, 144, 144, 145, 145, 146, 147, 147, 151, 152, 153, 153, 153, 155, 159, 247, 249, 254], "ζ = 1": [31, 32, 32, 32, 32, 32, 36, 36, 43, 44, 48, 48, 48, 54, 54, 57, 73, 80, 91, 96, 96, 99, 121, 122, 124, 124, 141, 141, 142, 142, 142, 143, 143, 143, 144, 144, 148, 148, 154, 155, 155, 155, 155, 157, 159, 245, 245, 258]}, "(ζ, ζ, ζ)": {"ζ = 0": [0, 0, 0, 27, 27, 27, 27, 27, 28, 28, 28, 33, 33, 33, 39, 39, 39, 106, 111, 111, 111, 128, 130, 130, 133, 133, 133, 141, 141, 143, 143, 144, 144, 144, 145, 146, 146, 146, 148, 148, 148, 148, 148, 148, 163, 251, 251, 256], "ζ = 1/4*": [13, 13, 28, 28, 29, 31, 31, 34, 36, 36, 38, 38, 38, 39, 43, 43, 49, 97, 105, 107, 107, 118, 119, 119, 137, 138, 138, 141, 141, 143, 143, 143, 143, 143, 144, 147, 147, 147, 150, 150, 150, 151, 151, 152, 161, 249, 249, 256], "ζ = 1/2": [23, 23, 24, 24, 33, 33, 33, 33, 38, 38, 46, 46, 46, 49, 49, 57, 70, 78, 103, 104, 104, 107, 110, 110, 138, 139, 139, 141, 141, 141, 142, 142, 144, 144, 145, 146, 146, 146, 152, 152, 153, 153, 153, 157, 159, 247, 247, 256]}}, "density_of_states": {"bin_width_cm-1": 20, "percent_of_modes": [1, 19, 14, 2, 4, 9, 8, 37, 1, 0, 0, 0, 6]}, "mean_frequency_cm-1": 109, "mean_frequency_by_element_cm-1": {"Mg": 227, "Cd": 95, "Te": 106}, "debye_temperature_of_the_mean_frequency_K": 208, "widest_gap_cm-1": 82, "branch_groups": [{"branches": 45, "range_cm-1": [0, 163], "kinetic_energy_percent": {"Te": 53, "Cd": 47}}, {"branches": 3, "range_cm-1": [245, 258], "kinetic_energy_percent": {"Mg": 88, "Te": 12}}], "zero_point_energy_meV_per_atom": 20.2, "vibrational_free_energy_meV_per_atom": {"50 K": 18, "100 K": 10, "200 K": -21, "298 K": -64, "600 K": -239, "1000 K": -531}, "vibrational_entropy_J_per_K_mol_atoms": {"50 K": 10.3, "100 K": 21.7, "200 K": 36.9, "298 K": 46.4, "600 K": 63.6, "1000 K": 76.3}, "isochoric_heat_capacity_J_per_K_mol_atoms": {"50 K": 12.8, "100 K": 19.8, "200 K": 23.4, "298 K": 24.2, "600 K": 24.8, "1000 K": 24.9}, "isochoric_specific_heat_at_298_K_J_per_g_K": 0.212, "mean_on_site_force_constant_N_per_m": {"Mg": 80, "Cd": 77, "Te": 104}, "rms_displacement_along_one_axis_at_298_K_Å": {"Mg": 0.15, "Cd": 0.16, "Te": 0.139}, "rms_displacement_along_one_axis_at_0_K_Å": {"Mg": 0.064, "Cd": 0.049, "Te": 0.043}}, "structure": {"cell": {"a": 13.013}, "sites": [["Mg", "4a", 0, 0, 0], ["Cd", "4b", 0.5, 0.5, 0.5], ["Cd", "24g", 0.0007, 0.25, 0.25], ["Te", "16e", 0.1236, 0.1236, 0.1236], ["Te", "16e", 0.625, 0.625, 0.625]], "relaxed_in": "r²SCAN+rVV10", "starting_structure": "an ordered model of a disordered alloy, made by putting other elements into a structure from the Materials Project or the Crystallography Open Database and relaxing it with the learned potential PET-OMat"}, "ground_state": {"method": "r²SCAN+rVV10", "program": "dft", "energy_above_hull_meV_per_atom": 1, "magnetic_order": "none"}, "notes_on_the_results": {"notes": ["The zone's boundary is listed only where a wave doubles the cell. The softest mode there has 51% of its kinetic energy on Cd and 49% on Te, and moves the atoms mostly across the wavevector.", "The remaining notes are on the crystal's structure and ground state.", "The ground state's band edges weren't searched for again with spin–orbit coupling, so its gap with that may be too wide."]}, "run_times": {"this_property": ["r²SCAN+rVV10 single point (16 atoms, 4×4×4 k-mesh): 27 s on 4 vCPUs (AMD EPYC).", "r²SCAN+rVV10 single point, 26 runs: from 21 s (16 atoms, 4×4×4 k-mesh) to 93 s (32 atoms, 32 k-points) on 16 vCPUs, summing to 27 min.", "r²SCAN DFPT permittivity and Born charges with their ground state (16 atoms, 4×4×4 k-mesh, further k-points of its own for the field's response): 8.3 min on 4 vCPUs (Intel Xeon Platinum 8375C).", "phonopy, phonon spectrum and thermal properties from given force constants (16 atoms): 3 s on 4 vCPUs (AMD EPYC).", "phonopy, phonon density of states from given force constants (16 atoms): 2 s on 4 vCPUs (AMD EPYC).", "phonopy, phonon dispersion from given force constants (16 atoms): 2 s on 4 vCPUs (AMD EPYC).", "Together these used 7.8 vCPU-hours."]}}